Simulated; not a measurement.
{"formula": "VFe3Al2", "space_group": "Cmmm", "property": "relaxed structure and formation energy", "method": {"name": "r²SCAN", "program": "dft", "known_error": "On magnetic metals in our tests, it missed measured formation enthalpies by 0.08 eV per atom and volumes by 2% on average. Its competing phases and elements may have used one too. Put on one zero, their energies agreed within 0.13 meV per atom in nine of ten, but about one magnetic run in fifty ended in another state."}, "notes": ["A learned potential took the relaxation's first steps, and DFT finished it. No distortion of lower symmetry was looked for, except any that an order of spins or orbitals brings, so the crystal may be unstable against one.", "The hull is built from a list of measured and predicted phases of these elements, in the same method. Most of those were relaxed by a learned potential and then loosely by DFT, which in a few left the potential's cell as it was.", "In our tests the cohesive energies of 22 transition metals missed by 0.4 eV per atom on average, and a compound carries its elements' errors in proportion.", "The states at the Fermi level are averaged over about 0.1 eV.", "A label such as Fe1 counts that element's sites, in the structure's order.", "The formation energy is relative to bcc V, ferromagnetic bcc Fe and fcc Al.", "Our list of phases has no other structure of this formula, so none was compared.", "r²SCAN puts the magnetic metals Cr, Fe and Co too low in energy beside many of their compounds, so one that has been made can seem unstable, most of all where that element is among its competing phases. In our tests, the formation energies of CoSb, Co₂P, Zr₂Co, HfCo₂, FeGe, FeSi and Cr₃Si lay about 0.1 to 0.2 eV per atom above measured ones, but those of Pt's alloys with Cr or Fe (CrPt₃, FePt, FePt₃ and Fe₃Pt) lay about as far below.", "r²SCAN can give a metal moments that are too large, or that the real one lacks, and can choose the wrong order."], "caution": "Some of these results are doubtful; see the notes after them.", "values": {"formation_energy_eV_per_atom": -0.199, "energy_above_hull_meV_per_atom": 61, "cohesive_energy_eV_per_atom": 4.51, "band_gap_eV": 0.0, "states_at_fermi_level_per_eV_per_atom": 0.62, "unenhanced_sommerfeld_coefficient_mJ_per_K2_per_mol_of_atoms": 1.46, "density_g_per_cm3": 6.3, "volume_Å3_per_atom": 11.96, "magnetic_order": "antiferromagnetic", "kind_of_order_is_decided_in_this_method": false, "net_moment_μB_per_formula_unit": 0.0, "dimensions_of_bonding": 3, "is_polar": false, "nearest_neighbours_Å": {"V–Fe": 2.45, "Fe–Al": 2.48}, "neighbours": {"V": "8 Fe (2 at 2.45, 4 at 2.46 and 2 at 2.48 Å), 4 Al (2 at 2.85 and 2 at 2.86 Å) and 2 V at 2.98 Å", "Fe1": "2 V at 2.45 Å, 6 Al (2 at 2.48 and 4 at 2.50 Å) and 6 Fe (1 at 2.82, 1 at 2.88 and 4 at 2.93 Å)", "Fe2": "3 V (2 at 2.46 and 1 at 2.48 Å), 5 Al at 2.50 to 2.57 Å and 6 Fe at 2.74 to 2.96 Å", "Al1": "8 Fe (4 at 2.48 and 4 at 2.50 Å), 2 Al at 2.85 Å and 4 V at 2.86 Å", "Al2": "8 Fe (4 at 2.50 and 4 at 2.57 Å) and 6 Al (2 at 2.85 and 4 at 2.89 Å)", "Al3": "8 Fe (2 at 2.50, 2 at 2.51 and 4 at 2.52 Å), 2 V at 2.85 Å and 4 Al (2 at 2.89 and 2 at 2.91 Å)"}, "lowest_mixture_of_other_formulas": [{"formula": "Fe2VAl", "space_group": "Fm-3m", "share_of_atoms": 0.556, "formation_energy_eV_per_atom": -0.264, "structure_is_from": "the Materials Project"}, {"formula": "Fe2Al", "space_group": "P-3m1", "share_of_atoms": 0.333, "formation_energy_eV_per_atom": -0.227, "structure_is_from": "Alexandria"}, {"formula": "VAl3", "space_group": "I4/mmm", "share_of_atoms": 0.111, "formation_energy_eV_per_atom": -0.336, "structure_is_from": "the Materials Project"}], "energy_above_that_mixture_meV_per_atom": 61}, "structure": {"cell": {"a": 4.087, "b": 12.326, "c": 5.701}, "sites": [["V", "4i", 0, 0.1623, 0], ["Fe", "4k", 0, 0, 0.2471], ["Fe", "8n", 0, 0.3301, 0.2401], ["Al", "2b", 0.5, 0, 0], ["Al", "2c", 0.5, 0, 0.5], ["Al", "4j", 0, 0.1658, 0.5]], "relaxed_in": "r²SCAN", "before_relaxation": {"source": "a calculated one from the Alexandria database", "space_group": "Cmmm", "cell": {"a": 4.042, "b": 12.109, "c": 5.718}, "sites": [["V", "4i", 0, 0.1633, 0], ["Fe", "4k", 0, 0, 0.248], ["Fe", "8n", 0, 0.3306, 0.2429], ["Al", "2b", 0.5, 0, 0], ["Al", "2c", 0.5, 0, 0.5], ["Al", "4j", 0, 0.1666, 0.5]]}}, "notes_on_the_results": {"notes": ["The relaxed crystal is itself among the listed phases, one from Alexandria.", "The magnetic order is undecided, since the lowest states are too close to rank with confidence.", "In its magnetic order, a distortion strains the crystal by up to 0.6%, which is averaged out in the structure that is given."]}, "run_times": {"relaxation_and_ground_state": ["The learned potential PET-OMat, first guess at the structure, which DFT may not use (12 atoms): 12 s on 4 vCPUs (Intel Xeon).", "r²SCAN single point, 62 runs: from 8 s (12 atoms, 320 k-points, light settings) to 7.9 min (24 atoms, 288 k-points, spin-polarised) on 4 vCPUs, summing to 73 min.", "r²SCAN single point, 4 runs (spin-polarised): from 12 s (12 atoms, 576 k-points) to 19 s (24 atoms, 288 k-points) on 16 vCPUs, summing to 58 s.", "r²SCAN single point (24 atoms, 210 k-points, spin-polarised, light settings): 3 s on one H100 GPU.", "r²SCAN relaxation, 7 runs (spin-polarised): from 48 s (12 atoms, 270 k-points, 7 steps) to 5.3 min (24 atoms, 162 k-points, 6 steps) on 4 vCPUs, summing to 12 min.", "r²SCAN relaxation, 4 runs (spin-polarised): from 5 s (24 atoms, 140 k-points, 6 steps) to 8 s (24 atoms, 150 k-points, 13 steps) on one H100 GPU, summing to 23 s.", "r²SCAN relaxation (24 atoms, 140 k-points, spin-polarised, 6 steps): 30 s on 16 vCPUs (Intel Xeon).", "r²SCAN single point, 22 runs (spin-polarised): from 1.7 min to 31 min (both of those: 12 atoms, 320 k-points, light settings) on 4 vCPUs, summing to 3.2 h.", "r²SCAN single point, 5 runs (spin-polarised, light settings): from 28 s (12 atoms, 320 k-points) to 4.0 min (24 atoms, 192 k-points) on 16 vCPUs, summing to 10 min.", "r²SCAN single point, 4 runs (12 atoms, 320 k-points, spin-polarised, light settings): 20 to 53 s each on one H100 GPU, summing to 2.7 min.", "r²SCAN single point, with its SCF unconverged, 3 runs (12 atoms, 320 k-points, spin-polarised, light settings): 5.3 to 9.0 min each on 4 vCPUs (AMD EPYC), summing to 22 min.", "r²SCAN single point with band energies (24 atoms, 288 k-points, bands at 222 k-points, spin-polarised): 51 s on 16 vCPUs (AMD EPYC).", "Together these used 23 vCPU-hours and 3.2 min of an H100."]}}